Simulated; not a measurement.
{"formula": "Pd3Ag", "space_group": "I4/mmm", "property": "optical response and colour of a metal", "method": {"name": "r²SCAN", "program": "dft", "known_error": "In our tests on 21 metals, its reflectance near 633 nm missed the measured one by 4 percentage points in the median, but by 19 to 28 in copper, TiN and AuAl₂, and in an earlier test by 38 in VN."}, "notes": ["The spectrum is that of independent particles, without local fields or spin–orbit coupling. The free electrons' damping isn't calculated, but taken as 0.1 eV. The transitions between bands are smeared by 0.1 eV, and their lifetimes, which would smooth peaks and dips, are left out.", "A reflectance is a flat surface's at normal incidence, and the colour is that of its mirror reflection in daylight. They and ε are means over polarisations. The film is free-standing and has that mean ε, and the sunlight is AM1.5G. The sphere is far smaller than the wavelength, and a value for a range is a mean over photon energy.", "r²SCAN puts the filled d bands of Ag too high, so any transitions from them begin too low, in a true metal by some tenths of an eV. These are the figures of the magnetic order that is given, and can change much with that order. The plasma energy and colour can be far off if the moments are false.", "The lowest plasmon is taken as the first energy at which ε₁ rises through zero with an ε₂ under 2, or under 5 if that zero is sharp. The strongest peak of energy loss can lie far higher."], "caution": "The crystal's structure or ground state is in some doubt; see the notes after the results.", "structure": {"cell": {"a": 3.937, "c": 7.985}, "sites": [["Pd", "2a", 0, 0, 0], ["Pd", "4d", 0, 0.5, 0.25], ["Ag", "2b", 0, 0, 0.5]], "relaxed_in": "r²SCAN", "starting_structure": "a calculated one from the Alexandria database"}, "values": {"unscreened_plasma_energy_of_free_electrons_eV": 4.86, "least_unscreened_plasma_energy_over_polarisations_eV": 4.23, "polarisation_of_plasmon_and_onset": "across c", "lowest_plasmon_eV": 7.36, "interband_onset_eV": null, "reflectance_percent": {"450 nm": 59, "550 nm": 65, "633 nm": 67, "650 nm": 67}, "permittivity_at_633_nm": {"ε1": -11, "ε2": 19}, "interband_ε2": {"0.5 eV": 94, "0.75 eV": 71, "1 eV": 45, "1.25 eV": 37, "1.5 eV": 27, "2 eV": 18, "3 eV": 10, "5 eV": 5.1}, "plasmonic_quality_−ε1/ε2_at_633_nm": 0.61, "colour_CIELAB": {"L*": 84, "a*": 0, "b*": 5, "C*": 5}, "sunlight_absorbed_by_an_opaque_piece_percent": 31, "daylight_through_a_10_nm_film_percent": 25, "width_of_hyperbolic_range_eV": 0.0, "absorption_of_a_small_sphere_in_water_um2_per_um3": {"400 to 700 nm": 18, "700 to 1350 nm": 3.8}, "mean_interband_ε2_from_800_to_2500_nm": 52}, "ground_state": {"method": "r²SCAN", "program": "dft", "energy_above_hull_meV_per_atom": 15, "magnetic_order": "ferromagnetic", "kind_of_order_is_decided_in_this_method": false}, "notes_on_the_results": {"notes": ["The free electrons' plasma energy is 4.86 eV (5.2 across c and 4.2 along c). The plasmon is given for light polarised across c, where the crystal conducts best. With the transitions between bands, the lowest plasmon lies at 7.36 eV, where that polarisation's ε₁ rises through zero and ε₂, with the free electrons' part, is 1.8. By axis, the lowest plasmons are: 7.36 eV across c and 7.29 eV along c.", "For light polarised across c, the ε₂ of the transitions between bands is already over 1 at 0.3 eV, the lowest energy that is looked at, so no onset is given. A clear window, in which it stays under 1 just above the plasmon, is looked for only where the plasmon lies under 5 eV.", "The absorption of a small sphere of it in water has no strong, clear peak between 0.5 and 5 eV, but rises to 101 μm² per μm³ by 5 eV. The sphere's plasmon needs ε₁ near −3.5 and a small ε₂.", "The remaining notes are on the crystal's structure and ground state.", "The magnetic order is undecided, since the lowest states are too close to rank with confidence. DFT often gives a metal weak moments that the real one lacks, so this one's may not be real."]}, "run_times": {"this_property": ["r²SCAN single point with independent-particle optics (4 atoms, 3,456 k-points, 73 bands, k·p interpolation between the k-points, spin-polarised): 3.5 min on 4 vCPUs (Intel Xeon)."]}}